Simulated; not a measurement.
{"formula": "LaOs2B2", "space_group": "Fddd", "property": "surface energy and work function", "of": {"face": "(0 0 1)", "termination": "Os, with LaB2 at 1.15 Å beneath it as cut"}, "method": {"name": "r²SCAN on a slab", "program": "dft", "known_error": "In our r²SCAN tests, work functions were 0.2 eV too low on average and up to 0.7 (37 faces of 16 crystals), and five elements' mean surface energies within 21% of measurement; compounds' are untested."}, "notes": ["The surface stress is rough: in our test on one face of a metal, it went from 0.8 to 1.9 N/m with the mesh and the thickness.", "The cut breaks 13.2 La–B (3.10 Å), 13.2 La–Os (3.57 Å), 13.2 Os–B (2.17 Å), 13.2 Os–Os (2.78 to 2.83 Å) and 6.6 La–La (3.80 Å) bonds per nm², for the two new faces together.", "The slab is bare and stoichiometric. A learned potential (PET-OMat) chose its cut and starting positions, from which r²SCAN relaxed it. A reconstruction may have been missed, and no other thickness was tried.", "The values leave out spin–orbit coupling."], "structure": {"origin_choice": 2, "cell": {"a": 6.581, "b": 9.183, "c": 10.181}, "sites": [["La", "8a", 0.125, 0.125, 0.125], ["Os", "16g", 0.125, 0.125, 0.4883], ["B", "16f", 0.125, 0.4442, 0.125]], "relaxed_in": "r²SCAN", "starting_structure": "a calculated one from the Materials Project", "slab": {"atoms": 30, "thickness_A": 15.3, "surface_cell": {"a": 5.65, "b": 5.65, "gamma": 108.7}}}, "values": {"surface_energy_J_per_m2": 2.26, "work_function_eV": 3.58, "tensile_surface_stress_averaged_over_directions_N_per_m": 0.9, "outer_atoms_move_out_from_slab_middle_A": {"Os": -0.26}}, "ground_state": {"method": "r²SCAN", "program": "dft", "energy_above_hull_meV_per_atom": 0, "magnetic_order": "none"}, "run_times": {"this_property": ["The learned potential PET-OMat, first guess at the structure, which DFT may not use (10 atoms): 6 s on 4 vCPUs (AMD EPYC).", "The learned potential PET-OMat, screening and relaxations of candidate slabs, 3 runs (at most 112 atoms): from 49 s (1 face) to 3.2 min (13 faces) on 16 vCPUs (Intel Xeon), summing to 5.2 min.", "r²SCAN relaxation in a fixed cell, 3 runs (30 atoms, cell with vacuum): from 20 s (36 k-points, 7 steps) to 93 s (42 k-points, 7 steps) on 16 vCPUs, summing to 2.9 min.", "r²SCAN single point, 6 runs: from 11 s (10 atoms, 1,300 k-points) to 1.7 min (30 atoms, 90 k-points, cell with vacuum) on 16 vCPUs, summing to 5.0 min.", "Together these used 3.5 vCPU-hours.", "These runs were for 3 cuts of its faces together."]}}